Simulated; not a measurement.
{"series": "Cd on Si in SiGe", "what_changes": "the dopant's concentration, and with it the shape of its ordered array", "about": "These values are gathered from the members' own records, and the series may have further members that aren't given here. A pair of members is compared in the methods that have both. The methods disagree on it if two put it in opposite orders, each by more than any stated margin, and it's otherwise too close to tell if one is within that margin. Signs are counted likewise. A percentage is null where the mean size is within the margin. Agreement between methods doesn't show that they're right.", "quantities": [{"quantity": "the lattice's mean linear strain over the dopants' density, in Å³", "methods_and_checks": ["r²SCAN in VASP 6.6.1 (our patched build): the stress of an ordered supercell, relaxed at the undoped lattice, over the host's stiffness. Against measured lattices, for 17 dopants in Si, Ge, diamond, GaAs, GaSb and two oxides, the median error in the strain over the dopants' density was 0.25 Å³, or 9%, with every sign right, which passed our check. In those oxides, Nb's in SrTiO₃ was 1% too large, and Sn's in In₂O₃ 37% too small. It has no layered host."], "members": [{"member": "1.56% of the Si sites (3.7×10²⁰ cm⁻³)", "note": "In LAK it has a moment. In r²SCAN, TASK and LAK its carriers are neither clearly free nor clearly bound. In r²SCAN, TASK and LAK a band edge isn't well defined.", "r²SCAN": 3.49}, {"member": "3.12% of the Si sites (7.3×10²⁰ cm⁻³)", "note": "In HSE06 and LAK it has a moment. In HSE06, r²SCAN, TASK and LAK its carriers are neither clearly free nor clearly bound. In HSE06, r²SCAN, TASK and LAK a band edge isn't well defined.", "r²SCAN": 3.46}, {"member": "6.25% of the Si sites (1.5×10²¹ cm⁻³)", "note": "In LAK its carriers are neither clearly free nor clearly bound. In LAK a band edge isn't well defined.", "r²SCAN": 3.38}]}]}